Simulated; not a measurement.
{"formula": "ZrGeTe4", "space_group": "Cmc2_1", "property": "lattice thermal conductivity", "of": {"temperature_K": 300}, "method": {"name": "the phonons' Boltzmann equation with three-phonon, four-phonon and isotope scattering, and wave-like tunnelling between branches, on forces from r²SCAN+rVV10", "program": "The DFT code, phono3py 4.13 and FourPhonon 1.3, with our own scripts for the force constants", "known_error": "In our test of r²SCAN+rVV10 near 300 K on 14 crystals of layers or chains, and none of molecules, it was typically a factor of 1.4 from the measured value, and mostly too high."}, "notes": ["The conductivity is a mean over directions, for the perfect lattice as it is at 0 K, whether or not that survives to this temperature.", "The force constants were fitted to the forces in 118 randomly displaced supercells, with Born charges found by perturbation theory with r²SCAN.", "Across weak bonds the value is the least sure: in three layered crystals, other random supercells moved it by 11 to 24%, and the ratio of the best direction to the worst by up to 37%.", "The strongest bonds set the cubic forces' share, which says little of a loosely held atom.", "The carriers' medians are weighted by the heat that each mode carries, and that of the free path needn't be the product of the other two. These medians follow whichever modes still carry the heat, so more scattering can raise them.", "The carriers' speed along a direction is only its part that way, and the figures that name no direction are of the mean.", "Branches are counted from the lowest at each wavevector.", "The phonons' mesh has 850 wavevectors, and a listed mode's share of the heat is that of all its equivalent wavevectors together. The modes nearest Γ also stand for the longer waves that the mesh misses, so their shares, and those of the lowest frequencies, depend on the mesh.", "Tunnelling between branches is in the conductivity, and is left out of the shares of the heat and of the medians.", "The grains' walls are taken to scatter every phonon. The values by axis within one grain have the bulk crystal's tunnelling.", "An element's sites are numbered in the order in which the structure lists them.", "Wavevectors q are in the reciprocal axes of the conventional cell. After ≡ comes the shortest equivalent one.", "The values leave out spin–orbit coupling."], "caution": "The crystal's structure or ground state is in some doubt; see the notes after the results.", "values": {"conductivity_W_per_m_K": 3.7, "conductivity_by_axis_W_per_m_K": {"a": 7.4, "b": 1.0, "c": 2.7}, "isotopically_pure_conductivity_W_per_m_K": 3.8, "conductivity_in_100_nm_grains_W_per_m_K": 2.3, "conductivity_by_axis_within_one_100_nm_grain_W_per_m_K": {"a": 4.8, "b": 0.47, "c": 1.6}, "frequency_below_which_heat_is_carried_in_100_nm_grains_cm-1": {"50%": 43, "90%": 81}, "percent_of_heat_by_the_lowest_three_branches_in_100_nm_grains": 56, "lattice_thermal_diffusivity_mm2_per_s": 2.8, "isochoric_heat_capacity_MJ_per_m3_K": 1.34, "heat_carriers": {"median_free_path_nm": 51, "median_speed_km_per_s": 1.6, "median_lifetime_ps": 29, "percent_of_heat_capacity_that_carries_half_the_heat": 1.8}, "heat_carriers_along_the_best_direction": {"median_speed_km_per_s": 1.4, "median_lifetime_ps": 27, "percent_of_heat_capacity_that_carries_half_the_heat": 1.9}, "heat_carriers_along_the_worst_direction": {"median_speed_km_per_s": 1.1, "median_lifetime_ps": 75, "percent_of_heat_capacity_that_carries_half_the_heat": 0.13}, "frequency_below_which_heat_is_carried_cm-1": {"50%": 36, "90%": 71}, "percent_of_heat_by_frequency_cm-1": {"0 to 10": 5, "10 to 20": 17, "20 to 30": 19, "30 to 40": 18, "40 to 50": 13, "50 to 60": 9, "60 to 70": 8, "70 to 80": 4, "80 to 90": 3, "over 90": 4}, "percent_of_heat_by_branch": {"1": 21, "2": 22, "3": 26, "4": 6, "5": 7, "6": 5, "7 to 36": 13}, "modes_that_carry_the_most_heat": [{"branch": 3, "at": "q = (1/17, 0, 0)", "equivalent_wavevectors": 2, "frequency_cm-1": 18, "speed_km_per_s": 3.7, "lifetime_ps": 120, "percent_of_heat": 2.2}, {"branch": 3, "at": "q = (1/17, 1/5, 0)", "equivalent_wavevectors": 4, "frequency_cm-1": 20, "speed_km_per_s": 3.4, "lifetime_ps": 78, "percent_of_heat": 2.1}, {"branch": 3, "at": "q = (1/17, 1/5, 1/5)", "equivalent_wavevectors": 8, "frequency_cm-1": 27, "speed_km_per_s": 2.9, "lifetime_ps": 46, "percent_of_heat": 1.8}, {"branch": 2, "at": "q = (1/17, 0, 0)", "equivalent_wavevectors": 2, "frequency_cm-1": 9, "speed_km_per_s": 1.9, "lifetime_ps": 320, "percent_of_heat": 1.5}, {"branch": 3, "at": "q = (1/17, 0, 1/5)", "equivalent_wavevectors": 4, "frequency_cm-1": 25, "speed_km_per_s": 3.1, "lifetime_ps": 59, "percent_of_heat": 1.5}, {"branch": 3, "at": "q = (0, 1/5, 0)", "equivalent_wavevectors": 2, "frequency_cm-1": 9, "speed_km_per_s": 2.1, "lifetime_ps": 310, "percent_of_heat": 1.5}, {"branch": 2, "at": "q = (0, 0, 1/5)", "equivalent_wavevectors": 2, "frequency_cm-1": 11, "speed_km_per_s": 1.8, "lifetime_ps": 250, "percent_of_heat": 1.4}, {"branch": 3, "at": "q = (2/17, 1/5, 1/5)", "equivalent_wavevectors": 8, "frequency_cm-1": 40, "speed_km_per_s": 3.0, "lifetime_ps": 42, "percent_of_heat": 1.4}], "heat_capacity_weighted_anharmonic_linewidth_percent_of_frequency": 1.4, "cubic_forces_at_classical_thermal_displacements_percent_of_harmonic": 19, "four_phonon_percent_of_heat_carrying_phonons_scattering": 5, "tunnelling_percent_of_conductivity": 1}, "structure": {"cell": {"a": 4.007, "b": 16.194, "c": 11.078}, "sites": [["Zr", "4a", 0, 0.1529, 0], ["Ge", "4a", 0, 0.2716, 0.1911], ["Te", "4a", 0, 0.1208, 0.7264], ["Te", "4a", 0, 0.2217, 0.4233], ["Te", "4a", 0, 0.3994, 0.6859], ["Te", "4a", 0, 0.4815, 0.4698]], "relaxed_in": "r²SCAN+rVV10", "starting_structure": "a measured one from the Crystallography Open Database"}, "ground_state": {"method": "r²SCAN+rVV10", "program": "dft", "energy_above_hull_meV_per_atom": 0, "magnetic_order": "none"}, "notes_on_the_results": {"notes": ["The conductivity would be 5% higher without four-phonon scattering, and 6% lower in the relaxation-time approximation.", "Our own correction for the longest sound waves, which phono3py's mesh samples poorly, gives 9% of the conductivity.", "By the fitted force constants, the lowest optical mode at Γ is 42 cm⁻¹, moving the atoms mostly along a, with 85% of its kinetic energy on Te (32% on Te3 and 26% on Te4) and 15% on Zr; and the lowest mode of the waves that double the cell, at the zone-boundary point q = (1, 0, 0) ≡ (0, 1, 0), is 22 cm⁻¹, moving the atoms mostly along a, with 75% of its kinetic energy on Te (21% on Te3 and 20% on Te2), 14% on Zr and 11% on Ge. Under 40 cm⁻¹ the fit can be off by tens of cm⁻¹, and can hide a weak instability.", "A separate calculation of its harmonic spectrum, by frozen waves, found no imaginary mode at its own wavevectors.", "The remaining notes are on the crystal's structure and ground state.", "In r²SCAN+rVV10, a gap as narrow as this crystal's is often half the real one, or less."]}, "run_times": {"this_property": ["Drawing of randomly displaced supercells: 2 s on 4 vCPUs (AMD EPYC).", "r²SCAN+rVV10 single point, 59 runs: from 9 s (48 atoms, 4 k-points) to 67 s (60 atoms, 2×2×2 k-mesh) on 16 vCPUs, summing to 20 min.", "r²SCAN+rVV10 single point, 51 runs: from 21 s (36 atoms, 2×2×2 k-mesh) to 2.4 min (36 atoms, 8 k-points) on 4 vCPUs, summing to 45 min.", "r²SCAN+rVV10 single point, 12 runs: from 3 s (60 atoms, 2×2×2 k-mesh) to 4 s (60 atoms, 12 k-points) on one H100 GPU, summing to 41 s.", "r²SCAN DFPT permittivity and Born charges with their ground state (12 atoms, 120 k-points, further k-points of its own for the field's response): 2.6 min on 16 vCPUs (AMD EPYC).", "phono3py and FourPhonon, phonon Boltzmann transport with three-phonon scattering and randomly sampled four-phonon processes, after a fit of force constants to given forces (12 atoms, 850 three-phonon q-points): 4.9 min on 16 vCPUs (Intel Xeon).", "Together these used 10 vCPU-hours and 41 s of an H100."]}}